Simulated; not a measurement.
{"guest": "Cl", "face": "NiSi(010)", "about": "Cl in place of Ni, from the face inwards. That bears on whether it gathers at the face of a growing film of NiSi, or is buried in it. The face was cut from the crystal with a = 5.16, b = 3.36, c = 5.60 Å, with Ni and Si outermost.", "method": "Plane-wave PAW DFT in VASP 6.6.1, with its usual datasets at 450 eV. rev-vdW-DF2 made the structures, from the proposals of the learned potential PET-MAD. RPBE, BEEF-vdW and r²SCAN+rVV10 are single points on those, with all lengths scaled to each one's own lattice. The face is an ideal one, in a small cell with no other defect, and energies are electronic unless they say otherwise. The slab is Ni28Si28, 10.0 Å thick with its lowest 16 atoms held, in a cell of 0.58 nm² by 23.6 Å. Its k-mesh is 3×3 for structures and 5×5 for energies, which are extrapolated from a Gaussian smearing of 0.2 eV, and have a dipole correction. The slab's runs have no spin, and each state was tested for a magnet from one start in rev-vdW-DF2. Against rev-vdW-DF2's, lengths are +1.0% in RPBE, +0.5% in BEEF-vdW, -0.8% in r²SCAN+rVV10. The guest is counted from HCl less ½ H2, in the gas, and the atom that it replaces from ferromagnetic solid Ni, which needn't be in equilibrium with this compound.", "search": "One Ni atom was replaced in each of 4 of its planes. At each site, PET-MAD relaxed 32 starts up to 1.5 Å off the site, and DFT the lowest one or two that stayed within 2.4 Å of it and left the other atoms on theirs. Any structure in which whole planes of the film had slid was set aside, even if lower, since these values are for the unfaulted film. The guest may be lower between the atoms, on top of the face, or where a neighbour has filled the site, none of which is sought here, and nor is any barrier.", "known_errors": ["Our check against measurements, mostly quoted ones, had only lone atoms in pure metals, with no halogen and only two on a lattice site. It added the interstitials' zero-point energies. For the deepest H's energy against the enthalpy of solution in the bulk, in 14 cases (H), rev-vdW-DF2 was off by a mean 0.11 eV (24% of their mean size), and by 21% in the changes between them, which met our mark. The first figure is 42% in RPBE, 52% in BEEF-vdW and 23% in r²SCAN+rVV10. For the face's state against the deepest, beside the enthalpy of segregation, in 15 cases (C, S, Si and H), rev-vdW-DF2 was off by a mean 0.29 eV (23% of their mean size), and by 56% in the changes between them, which missed our mark. The first figure is 25% in RPBE, 25% in BEEF-vdW and 30% in r²SCAN+rVV10. Those on a lattice site were off by 0.70 eV (50%) and 0.75 eV (79%), against measurements that we had marked beforehand as weak.", "In random samples, the differences between a case's states and tops moved by a mean 0.01 eV (1% of their mean size) and at most 0.10 eV, in 174 cases, with two more k-points each way in rev-vdW-DF2. Lone atoms' formation energies then moved by a mean 0.01 eV (1% of their mean size) and at most 0.14 eV, in 171 cases. The Bader charges' grid wasn't tested.", "Our DFT code, a second code with its own datasets, differed on the energies between states and tops by a mean 0.02 eV (1% of their mean size) and at most 0.14 eV, in 122 cases, and in r²SCAN+rVV10 by a mean 0.02 eV (1% of their mean size) and at most 0.15 eV, in 122 cases. It didn't repeat the formation energies.", "On lattice sites, a larger slab moved those differences in rev-vdW-DF2 by a mean 0.11 eV (13% of their mean size) and at most 0.53 eV, in 18 cases, and the formation energies by a mean 0.09 eV (5% of their mean size) and at most 0.59 eV, in 20 cases.", "Between the atoms, a larger slab moved those differences in rev-vdW-DF2 by a mean 0.08 eV (4% of their mean size) and at most 0.37 eV, in 9 cases, and the formation energies by a mean 0.05 eV (4% of their mean size) and at most 0.20 eV, in 9 cases.", "With three times the starts, on the same potential, 1 of 119 states and 1 of 15 tops were new or over 0.05 eV lower."], "sites": [{"site_under_the_outermost_atoms_Å": 0.1, "outcome": "No minimum was found with the guest on that site. DFT's starts ended 2 with the guest over 2.4 Å from the site."}, {"site_under_the_outermost_atoms_Å": 1.6, "outcome": "No minimum was found with the guest on that site. DFT's starts ended 2 with one of the film's atoms moved by over 1.5 Å."}, {"site_under_the_outermost_atoms_Å": 3.3, "the_guest_lies": "in the site", "formation_energy_eV": {"rev-vdW-DF2": 4.78, "RPBE": 5.34, "BEEF-vdW": 5.11, "r²SCAN+rVV10": 5.26, "range": "0.56 eV, 11% of their mean size", "signs": "agree"}, "energy_over_that_at_5.0_Å_eV": {"rev-vdW-DF2": -0.3, "RPBE": -0.29, "BEEF-vdW": -0.28, "r²SCAN+rVV10": -0.33, "range": "0.05 eV, 17% of their mean size", "signs": "agree"}, "in_rev-vdW-DF2": {"move_off_the_site_Å": 0.78, "height_over_the_clean_face's_outermost_atoms_Å": -3.1, "nearest_neighbours_Å": {"Ni": [2.18], "Si": [2.34, 2.46, 2.55]}, "bader_charge_e": -0.77, "largest_move_of_a_film_atom_Å": 0.68, "it_and_its_neighbours_Å": "Cl 0.00 0.00 -3.10; Ni 1.03 1.92 -3.26; Si -0.60 1.01 -5.13; Si -0.71 1.12 -1.02; Si 2.33 -1.05 -3.18"}}, {"site_under_the_outermost_atoms_Å": 5.0, "the_guest_lies": "in the site", "formation_energy_eV": {"rev-vdW-DF2": 5.08, "RPBE": 5.63, "BEEF-vdW": 5.39, "r²SCAN+rVV10": 5.6, "range": "0.55 eV, 10% of their mean size", "signs": "agree"}, "in_rev-vdW-DF2": {"move_off_the_site_Å": 0.72, "height_over_the_clean_face's_outermost_atoms_Å": -4.86, "nearest_neighbours_Å": {"Ni": [2.2], "Si": [2.36, 2.38, 2.59]}, "bader_charge_e": -0.79, "largest_move_of_a_film_atom_Å": 0.7, "it_and_its_neighbours_Å": "Cl 0.00 0.00 -4.86; Ni -1.05 -1.93 -4.86; Si 0.63 -1.07 -6.86; Si 0.63 -1.08 -2.84; Si -2.39 0.99 -4.85"}}], "doubts": ["Some of these results are doubtful; see the notes after them."], "notes_on_the_results": {"doubts": ["The state at 3.3 Å isn't the lowest that was found. A structure with one of the film's atoms moved by over 1.5 Å lies 0.63 eV lower, in rev-vdW-DF2 on the structures' mesh, and such structures weren't sought for themselves."]}, "run_times": ["rev-vdW-DF2 single points on a crystal at several volumes in VASP, 2 runs (1 to 8 atoms): 356 to 1,259 s each on 16 vCPUs (AMD EPYC).", "RPBE single points on a crystal at several volumes in VASP, 2 runs (1 to 8 atoms): 41 to 200 s each on 16 vCPUs (AMD EPYC).", "BEEF-vdW single points on a crystal at several volumes in VASP, 2 runs (1 to 8 atoms): 380 to 592 s each on 16 vCPUs (AMD EPYC).", "r²SCAN+rVV10 single points on a crystal at several volumes in VASP, 2 runs (1 to 8 atoms): 106 to 719 s each on 16 vCPUs (AMD EPYC).", "a search with the learned potential PET-MAD, 5 runs (56 atoms): 50 to 136 s each on 16 vCPUs (AMD EPYC, Intel Xeon).", "rev-vdW-DF2 relaxation of a slab in VASP, with the learned potential PET-MAD choosing the steps, 10 runs (56 atoms): 355 to 1,784 s each on 16 vCPUs (AMD EPYC, Intel Xeon).", "rev-vdW-DF2 single point on a slab in VASP, with Bader's charges by critic2, 4 runs (56 atoms): 396 to 475 s each on 16 vCPUs (AMD EPYC).", "RPBE, BEEF-vdW and r²SCAN+rVV10 single points on a slab in VASP, 3 runs (56 atoms): 1,462 to 2,307 s each on 16 vCPUs (AMD EPYC).", "rev-vdW-DF2 test for spin in VASP, 3 runs (56 atoms): 929 to 5,244 s each on 16 vCPUs (AMD EPYC).", "rev-vdW-DF2 relaxation of a molecule, and its single points in four functionals, in VASP, 2 runs (2 atoms): 132 to 182 s each on 16 vCPUs (AMD EPYC)."]}